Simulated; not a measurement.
{"formula": "Fe4Rh", "space_group": "R-3m", "property": "plasma frequency and Fermi velocity", "method": {"name": "r²SCAN", "program": "The DFT code and BoltzTraP2 26.3.1", "known_error": "In our tests on 28 metals, its plasma frequencies missed the measured ones by 13% in the median and were mostly too high, most of all in the magnets Fe and FeSn, at 1.7 and 2.6 times the measured."}, "notes": ["BoltzTraP2 interpolated the bands from 1024 irreducible k-points. The sums over the Fermi surface are at 300 K, without spin–orbit coupling. The plasma frequency is Drude's, unscreened. All electrons are taken to have one mean free path λ, which isn't calculated. Correlations that make electrons heavier are left out.", "These are the figures of the magnetic order that is given, and can change much with that order.", "The remaining notes are on the crystal's structure and ground state.", "Another structure of this formula, one from Alexandria in space group I4/m, lies 6 meV per atom below the crystal.", "r²SCAN puts the magnetic metals Cr, Fe and Co too low in energy beside many of their compounds, so one that has been made can seem unstable, most of all where that element is among its competing phases.", "r²SCAN can give a metal moments that are too large, or that the real one lacks, and can choose the wrong order."], "caution": "The crystal's structure or ground state is in some doubt; see the notes after the results.", "values": {"plasma_frequency_eV": 5.44, "rms_fermi_velocity_1e5_m_per_s": 6.07, "resistivity_times_mean_free_path_1e-16_ohm_m2": 12.2, "lowest_plasma_frequency_eV": 5.37, "highest_plasma_frequency_eV": 5.47, "resistivity_times_mean_free_path_along_best_axis_1e-16_ohm_m2": 11.8, "resistivity_times_mean_free_path_along_worst_axis_1e-16_ohm_m2": 13.0, "spin_polarisation_of_current_percent": 60}, "structure": {"cell": {"a": 4.113, "c": 12.735}, "sites": [["Fe", "6c", 0, 0, 0.1991], ["Fe", "6c", 0, 0, 0.4027], ["Rh", "3a", 0, 0, 0]], "relaxed_in": "r²SCAN", "starting_structure": "a calculated one from the Alexandria database"}, "ground_state": {"method": "r²SCAN", "program": "dft", "energy_above_hull_meV_per_atom": 13, "magnetic_order": "ferromagnetic"}, "notes_on_the_results": {"notes": ["The plasma frequency is 5.47 eV in the ab plane and 5.37 along c, with a root mean square of 5.44.", "The resistivity times λ is 11.8 × 10⁻¹⁶ Ω m² in the ab plane and 13.0 along c, with a harmonic mean of 12.2.", "The mean plasma frequency is 4.87 eV for the majority spin and 2.43 eV for the minority spin, which add in squares. In these sums the two spins have 0.13 and 0.25 states per eV and atom, with root-mean-square velocities of 9.27 and 3.34 × 10⁵ m/s. With one relaxation time, the current's spin polarisation is 60%, in favour of the majority spin.", "The remaining notes are on the crystal's structure and ground state.", "The ground state leaves out spin–orbit coupling, which is strong on Rh, and can change or remove the moments, and with them the order and any gap."]}, "run_times": {"this_property": ["r²SCAN single point with band energies (5 atoms, 1,600 k-points, bands at 146 k-points, spin-polarised): 36 s on 4 vCPUs (Intel Xeon).", "r²SCAN single point with band energies, 5 runs (5 atoms, 1,600 k-points, spin-polarised): from 13 s (bands at 512 k-points) to 25 s (bands at 366 k-points) on 16 vCPUs (Intel Xeon), summing to 97 s.", "BoltzTraP2, band interpolation and Boltzmann transport, 3 runs (5 atoms): from 11 s (7 bands, 146 irreducible k-points) to 24 s (8 bands, 1,024 irreducible k-points) on 4 vCPUs (AMD EPYC), summing to 49 s.", "Together these used 32 vCPU-minutes."]}}